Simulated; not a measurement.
{"material": "amorphous Ta₈₀Hf₂₀ oxide", "nominal_atomic_percent": {"Hf": 5.88, "O": 70.59, "Ta": 23.53}, "how_its_cells_were_made": "The learned potential PET-MAD-S 1.6 cooled 6 melts of about 102 atoms (starting temperature 4200 to 4500 K) at 92 to 98 K/ps, with its pressure corrected to DFT's, to 45% of their starting temperature, and then to 300 K in a few ps. VASP, in r²SCAN+rVV10 without spin, then relaxed each glass's atoms and volume at 0 K. Springs kept the hot anions from pairing. So fast a quench leaves more disorder than a real glass has, and the composition may really crystallise or unmix.", "cell": "Number 3 of 6. One cell's values scatter about the glass's.", "atoms_in_the_cell": {"Hf": 6, "O": 72, "Ta": 24}, "structure": {"method": "A learned potential's quench, last relaxed in r²SCAN+rVV10 by our DFT code.", "cubic_cell_side_angstrom": 11.226, "positions_angstrom": {"Hf": [[0.92, 4.01, 2.34], [11.0, 5.09, 6.91], [0.43, 7.1, 0.67], [2.34, 6.3, 4.41], [8.36, 7.55, 9.76], [9.37, 1.09, 9.44]], "O": [[3.64, 9.89, 4.08], [10.25, 1.06, 1.89], [6.27, 10.95, 1.28], [4.08, 9.22, 10.24], [2.45, 3.99, 1.07], [4.97, 3.42, 4.83], [0.79, 5.99, 2.57], [0.67, 8.56, 10.5], [5.41, 0.53, 7.18], [3.01, 7.79, 5.68], [3.5, 3.92, 9.83], [5.8, 8.71, 2.49], [1.21, 8.13, 4.01], [5.32, 1.89, 10.71], [6.37, 5.37, 6.32], [8.83, 11.16, 11.01], [9.94, 6.45, 10.89], [1.74, 1.58, 7.74], [4.31, 6.41, 10.36], [4.44, 1.09, 3.05], [4.39, 2.81, 7.38], [4.78, 3.4, 2.1], [3.25, 5.23, 5.88], [2.29, 7.92, 1.09], [5.68, 4.3, 0.06], [10.23, 4.44, 8.8], [7.15, 0.7, 8.93], [0.85, 9.15, 6.87], [10.98, 3.32, 6.02], [6.68, 5.0, 3.6], [3.01, 10.48, 6.63], [2.4, 4.22, 3.75], [10.05, 7.91, 8.62], [5.3, 9.04, 7.66], [7.86, 5.45, 9.86], [1.71, 1.96, 2.73], [8.38, 4.53, 1.11], [6.3, 3.62, 8.75], [4.1, 6.54, 3.42], [6.35, 7.16, 9.2], [8.75, 10.16, 2.57], [10.45, 7.98, 2.04], [7.57, 2.55, 2.33], [0.04, 1.6, 9.92], [6.34, 6.2, 1.48], [9.09, 1.83, 7.49], [9.15, 5.93, 6.6], [9.59, 8.74, 4.62], [7.88, 10.12, 6.35], [4.54, 5.58, 8.15], [10.81, 3.94, 0.69], [0.89, 10.73, 4.15], [3.7, 10.25, 1.38], [9.31, 5.98, 3.85], [6.59, 10.64, 4.07], [7.68, 9.33, 8.99], [2.69, 1.62, 11.22], [0.4, 6.11, 5.28], [9.28, 0.71, 4.73], [1.16, 10.62, 1.12], [1.74, 10.48, 9.61], [7.05, 7.31, 4.62], [10.31, 3.33, 3.15], [8.94, 2.66, 10.74], [1.38, 5.77, 10.65], [2.69, 7.46, 8.63], [7.94, 8.37, 0.26], [10.32, 10.66, 8.66], [1.49, 5.07, 7.92], [3.79, 0.95, 8.95], [2.97, 1.74, 5.24], [8.2, 3.61, 5.32]], "Ta": [[9.42, 2.34, 5.77], [2.59, 5.59, 9.31], [1.81, 1.11, 9.6], [4.95, 10.51, 2.84], [3.89, 3.1, 0.3], [6.62, 4.27, 1.87], [3.66, 2.7, 3.75], [9.56, 4.59, 10.49], [10.61, 7.38, 3.79], [0.67, 0.42, 2.57], [3.4, 1.02, 6.93], [2.16, 9.35, 5.28], [8.38, 10.29, 4.46], [7.94, 5.65, 5.2], [5.86, 6.99, 3.11], [4.75, 4.47, 6.49], [6.72, 10.3, 7.75], [4.48, 7.94, 9.01], [2.49, 9.49, 0.2], [9.32, 2.75, 1.67], [7.86, 10.11, 0.93], [5.88, 5.27, 9.66], [0.17, 9.19, 8.63], [5.57, 1.84, 8.89]]}}, "density": {"method": "The volume that VASP's r²SCAN+rVV10 gave after the learned potential's quench.", "known_error": "It was 4% from the measured density (root mean square) in 45 oxide glasses and dense films.", "g_per_cm3": 7.71}, "thermal_conductivity": {"method": "Calculated by the harmonic theory of Allen and Feldman, in r²SCAN+rVV10 without spin, by our plane-wave PAW DFT code. That relaxed the cell's atoms again at its volume, to 0.003 eV/Å, and found its force constants by perturbation theory, at 500 eV and Γ. They were interpolated to 4×4×4 wavevectors, with the long-ranged forces of the Born charges. A mode's diffusivity sums its couplings to the others by the heat flux, and we gave that sum's delta function a Gaussian's standard deviation of 1.1 meV, which is four spacings of the lower half of the modes. The modes have Bose–Einstein statistics, and the structure is frozen at every temperature. Anharmonicity, the long free paths of sound waves, any electrons' heat and a film's interfaces are left out.", "known_error": "It usually reads low, and it failed its check on films. For about 55 bulk oxide glasses at room temperature, it gave a median 0.8 of the measured value, and 0.65 to 1.1 for eight in ten. About a quarter of those were measured as diffusivities, which we multiplied by our own heat capacities. For 19 oxide and nitride films the median was 0.8 too, but that range was 0.5 to 1.6, and it predicted the changes between one laboratory's films no better than assuming none. In–Zn and In–Ga–Zn oxides read 0.45 to 0.75, and no oxide of Hf or Zr could be checked. Other temperatures are nearly unchecked, and the cold values can be much lower still, as Si₃N₄'s was at 100 K.", "at_300_k_w_per_m_k": 0.644, "along_x_y_and_z_at_300_k_w_per_m_k": [0.665, 0.652, 0.616], "by_temperature_w_per_m_k": {"100 K": 0.349, "150 K": 0.459, "200 K": 0.539, "250 K": 0.599, "300 K": 0.644, "400 K": 0.705, "500 K": 0.741, "600 K": 0.764}}, "dielectric_response": {"method": "Perturbation theory in r²SCAN+rVV10 by our DFT code, on a shifted 2×2×2 mesh, with the ions' part from the harmonic modes at Γ. One soft mode can dominate that part in a cell.", "known_error": "These weren't themselves checked against measurements. In 356 oxide cells both constants were a median 2% above those of a method in VASP, whose static constant erred by about 25% against measured oxides. That one was 1.6 to 1.8 times too high for five of nine films with much La or Zr, and only 0.4 to 0.6 of the four highest measured constants, those of Nb₂O₅, SrTa₂O₆, LaLuO₃ and a bismuth borate.", "electronic_dielectric_constant": 4.19, "static_dielectric_constant": 16.9, "mean_born_charges_e": {"Hf": 5.71, "O": -2.44, "Ta": 5.9}}, "run_times": ["r²SCAN+rVV10 relaxation, perturbation theory with a field and Allen–Feldman sums in our DFT code (102 atoms): 668 s on 16 vCPUs (AMD EPYC)."]}